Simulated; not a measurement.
{"series": "Core levels of the products of the adsorption of compounds of S on bare monoclinic ZrO₂(-111)", "what_changes": "the ligands", "about": "These values are gathered from the members' own records, and the series may have further members that aren't given here. A pair of members is compared in the methods that have both. The methods disagree on it if two put it in opposite orders, each by more than any stated margin, and it's otherwise too close to tell if one is within that margin. Signs are counted likewise. A percentage is null where the mean size is within the margin. Agreement between methods doesn't show that they're right.", "quantities": [{"quantity": "shift of the named atom's line from the free molecule's, in eV", "methods_and_checks": ["Plane-wave PAW DFT in VASP 6.6.1, as the difference of total energies with and without a core hole, corrected on a surface for the hole's periodic images. Each functional takes the same structure, which r²SCAN+rVV10 in our DFT code relaxed, mostly from a learned potential's proposal. Each element's binding energies are tied to one measured line, so the functionals' agreement on their size shows little, and it's their changes between members that test them. The runs have a frozen core, and on our test molecules r²SCAN's 2p shifts of Al, Si, P and S were on average 6 to 7% larger than all-electron PySCF's, by up to 0.6 eV, and some metals' were off by as large a share or more. A small shift whose initial- and final-state parts nearly cancel can be off by a larger one. A member with unlike atoms of an element gives the sort that its note names. Unless the quantity names an element, that atom can be of another element from one member to the next, as the one that binds comes first. Outside metals each face has its own zero, its vacuum level, so a change of binding energy between faces includes that of their potentials, and spectra wouldn't show it as it stands. Members can differ in their site and coverage, and their own records have the known errors."], "members": [{"member": "SOCl2", "note": "2p3/2 of Cl, bonded to 2 Zr of the surface; counted from free SOCl2's Cl bonded to S; its sort is unchecked against measurements", "r²SCAN": -3.1, "HSE06": -3.1, "PBEsol": -3.02}, {"member": "SF4", "note": "2p3/2 of S in F3S, bonded to 3 F, and to O of the surface; counted from free SF4's S bonded to 4 F; its own record has a doubt; its sort is unchecked against measurements. Its energy was slow to settle, probably as electrons drifted into a level that the hole pulls down, so every functional's value may include some or all of that transfer.", "r²SCAN": -2.95, "HSE06": -2.79, "PBEsol": -2.96}], "agreement": {"margin": 0.1, "all methods": {"on_each_member's_sign": {"agree": 2, "disagree": 0}, "on_each_pair's_order": {"agree": 0, "disagree": 0, "too_close_to_tell": 1}}, "HSE06 against r²SCAN": {"on_each_member's_sign": {"agree": 2, "disagree": 0}, "on_each_pair's_order": {"agree": 1, "disagree": 0}, "mean_difference": 0.08, "mean_absolute_difference_as_percent_of_the_mean_size": 2.6, "mean_absolute_difference_in_changes_between_members_as_percent_of_their_mean_size": 106.7}, "PBEsol against r²SCAN": {"on_each_member's_sign": {"agree": 2, "disagree": 0}, "on_each_pair's_order": {"agree": 0, "disagree": 0, "too_close_to_tell": 1}, "mean_difference": 0.035, "mean_absolute_difference_as_percent_of_the_mean_size": 1.5, "mean_absolute_difference_in_changes_between_members_as_percent_of_their_mean_size": 60.0}}}, {"quantity": "S 2p3/2 binding energy from the clean face's vacuum level, in eV", "methods_and_checks": ["Plane-wave PAW DFT in VASP 6.6.1, as the difference of total energies with and without a core hole, corrected on a surface for the hole's periodic images. Each functional takes the same structure, which r²SCAN+rVV10 in our DFT code relaxed, mostly from a learned potential's proposal. Each element's binding energies are tied to one measured line, so the functionals' agreement on their size shows little, and it's their changes between members that test them. The runs have a frozen core, and on our test molecules r²SCAN's 2p shifts of Al, Si, P and S were on average 6 to 7% larger than all-electron PySCF's, by up to 0.6 eV, and some metals' were off by as large a share or more. A small shift whose initial- and final-state parts nearly cancel can be off by a larger one. A member with unlike atoms of an element gives the sort that its note names. Unless the quantity names an element, that atom can be of another element from one member to the next, as the one that binds comes first. Outside metals each face has its own zero, its vacuum level, so a change of binding energy between faces includes that of their potentials, and spectra wouldn't show it as it stands. Members can differ in their site and coverage, and their own records have the known errors."], "members": [{"member": "SOCl2", "note": "2p3/2 of S in ClOS, bonded to O and Cl, and to O of the surface; its own record has a doubt; its sort is unchecked against measurements. Its energy was slow to settle, probably as electrons drifted into a level that the hole pulls down, so every functional's value may include some or all of that transfer.", "r²SCAN": 172.44, "HSE06": 172.94, "PBEsol": 172.15}, {"member": "SF4", "note": "2p3/2 of S in F3S, bonded to 3 F, and to O of the surface; its own record has a doubt; its sort is unchecked against measurements. Its energy was slow to settle, probably as electrons drifted into a level that the hole pulls down, so every functional's value may include some or all of that transfer.", "r²SCAN": 174.45, "HSE06": 174.96, "PBEsol": 174.09}], "agreement": {"margin": 0.1, "all methods": {"on_each_member's_sign": {"agree": 2, "disagree": 0}, "on_each_pair's_order": {"agree": 1, "disagree": 0}}, "HSE06 against r²SCAN": {"on_each_member's_sign": {"agree": 2, "disagree": 0}, "on_each_pair's_order": {"agree": 1, "disagree": 0}, "mean_difference": 0.505, "mean_absolute_difference_as_percent_of_the_mean_size": 0.3, "mean_absolute_difference_in_changes_between_members_as_percent_of_their_mean_size": 0.5}, "PBEsol against r²SCAN": {"on_each_member's_sign": {"agree": 2, "disagree": 0}, "on_each_pair's_order": {"agree": 1, "disagree": 0}, "mean_difference": -0.325, "mean_absolute_difference_as_percent_of_the_mean_size": 0.2, "mean_absolute_difference_in_changes_between_members_as_percent_of_their_mean_size": 3.5}}}, {"quantity": "shift from the substrate's own line, of a surface atom that the species has changed, in eV", "methods_and_checks": ["Plane-wave PAW DFT in VASP 6.6.1, as the difference of total energies with and without a core hole, corrected on a surface for the hole's periodic images. Each functional takes the same structure, which r²SCAN+rVV10 in our DFT code relaxed, mostly from a learned potential's proposal. Each element's binding energies are tied to one measured line, so the functionals' agreement on their size shows little, and it's their changes between members that test them. The runs have a frozen core, and on our test molecules r²SCAN's 2p shifts of Al, Si, P and S were on average 6 to 7% larger than all-electron PySCF's, by up to 0.6 eV, and some metals' were off by as large a share or more. A small shift whose initial- and final-state parts nearly cancel can be off by a larger one. A member with unlike atoms of an element gives the sort that its note names. Unless the quantity names an element, that atom can be of another element from one member to the next, as the one that binds comes first. Outside metals each face has its own zero, its vacuum level, so a change of binding energy between faces includes that of their potentials, and spectra wouldn't show it as it stands. Members can differ in their site and coverage, and their own records have the known errors."], "members": [{"member": "SOCl2", "note": "3d5/2 of surface Zr bonded to 6 O, and to O of the species; its sort is unchecked against measurements", "r²SCAN": 0.2, "HSE06": 0.22, "PBEsol": 0.19}, {"member": "SF4", "note": "3d5/2 of surface Zr bonded to 6 O, and to F of the species; its sort is unchecked against measurements", "r²SCAN": 0.08, "HSE06": 0.09, "PBEsol": 0.09}], "agreement": {"margin": 0.1, "all methods": {"on_each_member's_sign": {"agree": 1, "disagree": 0, "too_close_to_tell": 1}, "on_each_pair's_order": {"agree": 0, "disagree": 0, "too_close_to_tell": 1}}, "HSE06 against r²SCAN": {"on_each_member's_sign": {"agree": 1, "disagree": 0, "too_close_to_tell": 1}, "on_each_pair's_order": {"agree": 1, "disagree": 0}, "mean_difference": 0.015, "mean_absolute_difference_as_percent_of_the_mean_size": 10.7, "mean_absolute_difference_in_changes_between_members_as_percent_of_their_mean_size": 8.3}, "PBEsol against r²SCAN": {"on_each_member's_sign": {"agree": 1, "disagree": 0, "too_close_to_tell": 1}, "on_each_pair's_order": {"agree": 0, "disagree": 0, "too_close_to_tell": 1}, "mean_difference": 0.0, "mean_absolute_difference_as_percent_of_the_mean_size": 7.1, "mean_absolute_difference_in_changes_between_members_as_percent_of_their_mean_size": 16.7}}}]}